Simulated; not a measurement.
{"formula": "Bi2ZnB2O7", "space_group": "Pba2", "property": "relaxed structure and ground state", "method": {"name": "PBE0", "program": "dft", "in_general": "The crystal is relaxed with density functional theory in a plane-wave PAW code, using PBE0, a hybrid functional with a quarter of exact exchange, with spin. DFT starts from a learned potential's guess (PET-MAD or PET-OMat) where that lies near the starting structure, and from the starting structure too where the guess goes far. A few collinear magnetic orders are tried wherever a moment survives, and the relaxation keeps the starting symmetry unless such an order lowers it. All this is at 0 K, for perfectly ordered crystals, without zero-point energy, spin–orbit coupling, a Hubbard U or long-range dispersion forces. Here r²SCAN relaxes each crystal first and searches its magnetic orders. PBE0 then relaxes it again on a coarser k-mesh, and its energy is corrected to the usual mesh by the change that r²SCAN shows between the two. In HSE06, where we tested it, that leaves an error of about 2 meV per atom in an insulator, and up to 20 in a metal. Where both functionals give a crystal no moments and a gap of over 0.15 eV, and r²SCAN shows that the coarser mesh displaces its structure, that is corrected in the same way.", "caveats": ["Spin–orbit coupling, which is left out, may narrow this gap. In our tests on 266 insulators with bismuth, pooled over methods from PBE and r²SCAN to hybrids and G₀W₀, it took 0.45 eV off the gap in the median, and up to 1.7."]}, "values": {"volume_Å3_per_atom": 12.23, "density_g_per_cm3": 6.98, "formation_energy_eV_per_atom": -1.829, "band_gap_eV": 4.46, "least_direct_gap_eV": 4.69, "magnetic_order": "none"}, "structure": {"cell": {"a": 10.846, "b": 11.05, "c": 4.896}, "sites": [["Bi", "4c", 0.0172, 0.1892, 0.0009], ["Bi", "4c", 0.181, 0.5353, 0], ["Zn", "4c", 0.2417, 0.2612, 0.5101], ["B", "4c", 0.0148, 0.6267, 0.4556], ["B", "4c", 0.1156, 0.981, 0.495], ["O", "2a", 0, 0, 0.618], ["O", "2b", 0, 0.5, 0.3676], ["O", "4c", 0.0217, 0.6424, 0.7509], ["O", "4c", 0.0861, 0.2994, 0.3303], ["O", "4c", 0.13, 0.6716, 0.3137], ["O", "4c", 0.1356, 0.0256, 0.242], ["O", "4c", 0.1971, 0.9165, 0.6427], ["O", "4c", 0.1999, 0.1757, 0.8435]], "relaxed_in": "PBE0", "starting_structure": "a measured one from the Crystallography Open Database", "before_relaxation": {"space_group": "Pba2", "cell": {"a": 10.823, "b": 11.016, "c": 4.884}, "sites": [["Bi", "4c", 0.0155, 0.1881, 0], ["Bi", "4c", 0.1813, 0.5331, 0.002], ["Zn", "4c", 0.2403, 0.2593, 0.5101], ["B", "4c", 0.0143, 0.626, 0.4534], ["B", "4c", 0.1162, 0.9792, 0.4934], ["O", "2a", 0, 0, 0.6204], ["O", "2b", 0, 0.5, 0.3654], ["O", "4c", 0.0214, 0.6423, 0.7556], ["O", "4c", 0.0863, 0.3003, 0.3263], ["O", "4c", 0.1303, 0.672, 0.3135], ["O", "4c", 0.1362, 0.0229, 0.2442], ["O", "4c", 0.1957, 0.912, 0.6478], ["O", "4c", 0.1997, 0.1749, 0.8457]]}}, "measured": ["Measured at an unlisted temperature: a = 10.823 Å, b = 11.016 Å and c = 4.884 Å (Li et al., Crystal Growth & Design, 2009; COD 4509555). The relaxed volume is 0.8% larger. In the measured cell, the relaxed fractional coordinates put every atom within 0.06 Å of its measured place."], "notes_on_the_results": {"notes": ["Relaxed Bi₂ZnB₂O₇: space group Pba2, 48 atoms in the primitive cell, 12.23 Å³ per atom, 6.98 g/cm³", "Neighbours: Bi1 has 6 O at 2.13 to 2.81 Å [2 more O at 3.13 to 3.14 Å]. Bi2 has 6 O at 2.16 to 2.69 Å [2 more O at 3.19 to 3.24 Å]. Zn has 4 O (1 at 1.94, 2 at 1.95 and 1 at 1.96 Å) [ZnO₄ tetrahedron, angles 103 to 120°]. B1 has 4 O at 1.46 to 1.51 Å. B2 has 3 O (2 at 1.35 and 1 at 1.41 Å). O1 and O2 have 2 B at 1.41 to 1.47 Å (129 to 146° apart) and 2 Bi at 2.69 to 2.81 Å. O3 and O6 have 1 B at 1.35 to 1.46 Å and 2 Bi at 2.27 to 2.51 Å. O4 has 1 B at 1.50 Å, 1 Zn at 1.95 Å and 1 Bi at 2.15 Å. O5 has 1 B at 1.51 Å, 1 Zn at 1.96 Å (B–O–Zn 122°) and 2 Bi at 2.22 and 2.69 Å. O7 has 1 B at 1.35 Å, 1 Zn at 1.95 Å (B–O–Zn 121°) and 1 Bi at 2.56 Å. O8 has 1 Zn at 1.94 Å and 2 Bi at 2.13 and 2.16 Å. The shortest Bi–B distance is 3.04 Å, Bi–Zn 3.51 Å and Bi–Bi 3.69 Å.", "Formation energy: −1.829 eV per atom, from rhombohedral Bi (space group R-3m), hcp Zn (space group P6_3/mmc), α-rhombohedral B (space group R-3m) and O₂ molecules.", "Magnetism: no moments.", "r²SCAN had relaxed the crystal to 12.18 Å³ per atom.", "Band gap (PBE0): 4.46 eV, indirect, from Γ to the zone-boundary point k = (0, 0, 0.5). The least direct gap is 4.69 eV, at the zone-boundary point k = (0, 0, 0.5). Spin–orbit coupling, which is left out, may narrow this gap. In our tests on 266 insulators with bismuth, pooled over methods from PBE and r²SCAN to hybrids and G₀W₀, it took 0.45 eV off the gap in the median, and up to 1.7. On this structure r²SCAN's gap is 2.99 eV, and its least direct gap is 3.17 eV. Here k is in the reciprocal axes of the conventional cell."]}, "run_times": {"this_calculation": ["The learned potential PET-MAD, first guess at the structure, which DFT may not use (48 atoms): 22 s on 4 vCPUs (AMD EPYC).", "r²SCAN single point, 3 runs (48 atoms): from 30 s (16 k-points, spin-polarised) to 36 s (72 k-points) on 16 vCPUs (Intel Xeon), summing to 97 s.", "r²SCAN single point (48 atoms, 8 k-points): 30 s on 4 vCPUs (Intel Xeon).", "r²SCAN relaxation (48 atoms, 16 k-points, 6 steps): 63 s on 16 vCPUs (Intel Xeon).", "PBE0 relaxation (48 atoms, 8 k-points, 8 steps): 1.9 min on 16 vCPUs (AMD EPYC).", "r²SCAN single point with band energies, 2 runs (48 atoms, 16 k-points): 16 s (bands at 16 k-points) and 27 s (bands at 54 k-points) on 16 vCPUs (AMD EPYC).", "PBE0 single point with band energies (48 atoms, 20 k-points, bands at 1 k-point): 94 s on 32 vCPUs (Intel Xeon).", "Together these used 2.3 vCPU-hours."]}}